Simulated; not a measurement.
{"formula": "Sr4Ce3PuN8", "space_group": "R-3m", "property": "orbital make-up of the electronic states", "method": {"name": "r²SCAN, with Löwdin's projections of the states", "program": "our DFT code", "known_error": "In our tests on 61 crystals, our DFT code and VASP agreed within 0.05 eV on a centre and 1 point on a share nine times in ten, but another choice of orbitals often changes a share by 10 to 60% of itself, and typically moves a centre by 0.1 eV, or by 0.3 for an early metal's d and 0.7 for a metal's p."}, "notes": ["Our DFT code projects the states on free atoms' orbitals, made orthogonal by Löwdin's method, and our own script averages over energy, so counts and shares are approximate.", "A shell's centre is the mean energy of the middle 80% of its filled states, over all its element's atoms, and its marks are the means around their 10% and 90% points. Its count includes its share of the bonds, so a formally empty shell has one too.", "What a shell has below the lowest energy that is counted, as in the 2s bands of N, O and F, is left out, so its count can be short.", "Energies are from the valence-band top, and states are counted down to −12 eV. A shell may have gaps between its marks, so its centre is a mean and needn't be a level. Weight in a distant band can pull a mark far out, and the centre too.", "In reality the 5f states of Pu are much changed by spin–orbit coupling and by correlation, which are left out, so their figures are only a rough guide.", "The shares of the highest filled and the lowest empty state are means over any states that are degenerate with them. Those within 0.3 eV can differ, since a flatter band nearby can outweigh that state.", "The rest of the states lies in shells that aren't named, such as most elements' outer s, or in no orbital, as between the atoms. Most metals' empty p shells aren't projected on, so their neighbours' counts and shares take in part of that weight.", "The empty d shell of Sr is projected on for the shares, and not for the counts.", "The d shells of Sr, Ce and Pu are wide enough to take in part of the neighbours' states, so their weight in the filled states can be too high.", "These states are calculated without spin–orbit coupling, which would split Ce 4f.", "The remaining notes are on the crystal's structure and ground state.", "A partly filled 5f shell has several states in r²SCAN, and a calculation can end in one that is up to 0.1 eV per atom above the lowest, with another gap and another ranking of the magnetic orders.", "r²SCAN puts the filled 5f levels of plutonium too high and the empty ones too low, so the real gap may be much wider than r²SCAN's.", "r²SCAN can choose the wrong magnetic order, or give one to a crystal that really has none."], "caution": "The crystal's structure or ground state is in some doubt; see the notes after the results.", "structure": {"cell": {"a": 7.246, "c": 17.944}, "sites": [["Sr", "3a", 0, 0, 0], ["Sr", "9e", 0.5, 0, 0], ["Ce", "9d", 0.5, 0, 0.5], ["Pu", "3b", 0, 0, 0.5], ["N", "6c", 0, 0, 0.2356], ["N", "18h", 0.1646, 0.8354, 0.5688]], "relaxed_in": "r²SCAN", "starting_structure": "a calculated one from the Alexandria database"}, "values": {"filled_shells": {"Ce 5d": {"electrons_per_atom": 1.7, "centre_eV": -2.3, "lower_mark_eV": -3.8, "upper_mark_eV": -1.2}, "Ce 4f": {"electrons_per_atom": 0.9, "centre_eV": -1.32, "lower_mark_eV": -2.4, "upper_mark_eV": -0.6}, "Pu 6d": {"electrons_per_atom": 1.7, "centre_eV": -2.36, "lower_mark_eV": -4.4, "upper_mark_eV": -1.4}, "Pu 5f": {"electrons_per_atom": 4.9, "centre_eV": -1.17, "lower_mark_eV": -2.3, "upper_mark_eV": -0.3}, "N 2p": {"electrons_per_atom": 4.2, "centre_eV": -1.85, "lower_mark_eV": -2.9, "upper_mark_eV": -0.9}}, "shares_within_0.3_eV_of_the_valence_band_top_percent": {"Pu 5f": 52, "N 2p": 27, "Ce 4f": 12, "Sr 4d": 3, "Ce 5d": 3, "the rest": 2}, "shares_within_0.3_eV_of_the_conduction_band_bottom_percent": {"Ce 4f": 63, "Pu 5f": 21, "Sr 4d": 8, "Ce 5d": 4, "N 2p": 2, "Pu 6d": 1, "the rest": 1}, "shares_of_the_highest_filled_state_percent": {"N 2p": 40, "Pu 5f": 30, "Ce 4f": 26, "the rest": 3}, "shares_of_the_lowest_empty_state_percent": {"Pu 5f": 64, "Ce 4f": 23, "Sr 4d": 9, "N 2p": 2, "the rest": 2}, "other_spins_edge_below_the_valence_band_top_eV": 0.64, "other_spins_edge_above_the_conduction_band_bottom_eV": 0.13, "top_and_bottom_have_opposite_spins": false}, "ground_state": {"method": "r²SCAN", "program": "our DFT code", "energy_above_hull_meV_per_atom": 7, "magnetic_order": "ferromagnetic", "kind_of_order_is_decided_in_this_method": false}, "notes_on_the_results": {"notes": ["The remaining notes are on the crystal's structure and ground state.", "The ground state's moments on plutonium are the spins alone, without the orbital moments that spin–orbit coupling brings. The real moments on plutonium, and their order, may be quite different, or they may vanish.", "The magnetic order is undecided, since an order that lay near or below parallel spins in rougher runs has no final run on this structure.", "A distortion to a lower symmetry shifts atoms by up to 0.03 Å, which is averaged out in the structure that is given."]}, "run_times": {"this_property": ["Our DFT code, r²SCAN single point with density of states, 2 runs (32 atoms, 75 k-points, 500-point k-mesh for the density of states, spin-polarised): 4.9 to 5.1 min each on 16 vCPUs (AMD EPYC).", "Of these, the runs added for the analysis of the shells (methods run: r²SCAN) used 81 vCPU-minutes.", "Of these, the runs added for the analysis of the band edges (methods run: r²SCAN) used 79 vCPU-minutes.", "A calculation may also rest on runs that weren't added for it."]}}